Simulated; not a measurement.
{"formula": "ScZr9Al2", "space_group": "P4/mmm", "property": "electric field gradients and quadrupole couplings", "method": {"name": "r²SCAN", "program": "dft", "known_error": "In our tests on 74 crystals, 83 quadrupole couplings of various elements lay typically 10% from the measured ones, and within 25% four times in five, though small ones can be far off."}, "notes": ["The gradients are for atoms at rest. Vzz is the tensor's principal value of largest size. A coupling is the size of eQVzz/h, for the isotope's tabulated quadrupole moment Q (Stone, IAEA, INDC(NDS)-0833, 2021). A site's number counts its element's sites in the structure's order."], "caution": "Some of these results are doubtful; see the notes after them.", "values": {"sites": {"Sc": {"Vzz_1e21_V_per_m2": -0.82, "asymmetry": 0.0, "isotope": "45Sc", "quadrupole_coupling_size_MHz": 4.38, "highest_NQR_line_MHz": 0.939}, "Zr1": {"Vzz_1e21_V_per_m2": -0.3, "asymmetry": 0.0, "isotope": "91Zr", "quadrupole_coupling_size_MHz": 1.26, "highest_NQR_line_MHz": 0.377}, "Zr2": {"Vzz_1e21_V_per_m2": null}, "Zr3": {"Vzz_1e21_V_per_m2": 1.02, "asymmetry": 0.0, "isotope": "91Zr", "quadrupole_coupling_size_MHz": 4.36, "highest_NQR_line_MHz": 1.31}, "Zr4": {"Vzz_1e21_V_per_m2": 1.3, "asymmetry": 0.86, "isotope": "91Zr", "quadrupole_coupling_size_MHz": 5.53, "highest_NQR_line_MHz": 1.5}, "Al": {"Vzz_1e21_V_per_m2": 0.21, "asymmetry": 0.0, "Vzz_axis": "along c", "isotope": "27Al", "quadrupole_coupling_size_MHz": 0.74, "highest_NQR_line_MHz": 0.222}}}, "structure": {"cell": {"a": 4.436, "c": 13.317}, "sites": [["Sc", "1a", 0, 0, 0], ["Zr", "1c", 0.5, 0.5, 0], ["Zr", "2e", 0, 0.5, 0.5], ["Zr", "2h", 0.5, 0.5, 0.3391], ["Zr", "4i", 0, 0.5, 0.1746], ["Al", "2g", 0, 0, 0.3365]], "relaxed_in": "r²SCAN", "starting_structure": "a calculated one from the Alexandria database"}, "ground_state": {"method": "r²SCAN", "program": "dft", "energy_above_hull_meV_per_atom": 39, "magnetic_order": "none"}, "notes_on_the_results": {"notes": ["In 10²¹ V/m², Vzz comes out as +0.17 (asymmetry 0.38) at Zr2. That isn't given as a value, since it changes much with the k-points.", "By Löwdin's projections, Al's p orbital along the axis of Vzz holds 0.86 electrons, and the two across it 0.88 each on average. These counts move charge from anions to cations, so they compare only between sites with like neighbours, and to about 0.03 electron. In our tests an imbalance of under 0.2 electron followed the gradient poorly.", "At Sc, Zr1, Zr3 and Zr4, a coarser mesh of k-points may change the gradient by up to a quarter, or by 0.04 × 10²¹ V/m² where it is small.", "Where the asymmetry is near 1, Vzz's sign and axis say little."]}, "run_times": {"this_property": ["r²SCAN single point with electric field gradients (12 atoms, 726 k-points): 12 s on 16 vCPUs (AMD EPYC).", "r²SCAN single point with electric field gradients (12 atoms, 384 k-points): 21 s on 4 vCPUs (AMD EPYC).", "r²SCAN single point (12 atoms, 384 k-points): 29 s on 4 vCPUs (AMD EPYC).", "Together these used 6.5 vCPU-minutes."]}}